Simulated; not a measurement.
{"formula": "Sr2NiPd4Ga3", "space_group": "P-4m2", "property": "relaxed structure and formation energy", "method": {"name": "r²SCAN", "program": "dft", "known_error": "On alloys and other crystals with few anions or none in our tests, it missed measured formation enthalpies by 0.05 eV per atom and volumes by 1.5% on average. Its competing phases and elements may have used any of our builds. Put on one zero, their energies agreed within 0.13 meV per atom in nine of ten, but about one magnetic run in fifty ended in another state."}, "notes": ["A learned potential took the relaxation's first steps, and DFT finished it. No distortion of lower symmetry was looked for, except any that an order of spins or orbitals brings, so the crystal may be unstable against one.", "The hull is built from a list of measured and predicted phases of these elements, in the same method. Most of those were relaxed by a learned potential and then loosely by DFT, which in a few left the potential's cell as it was.", "In our tests the cohesive energies of 22 transition metals missed by 0.4 eV per atom on average, and a compound carries its elements' errors in proportion.", "The states at the Fermi level are averaged over about 0.1 eV.", "A label such as Pd1 counts that element's sites, in the structure's order.", "Our list of phases has no other structure of this formula, so none was compared."], "values": {"formation_energy_eV_per_atom": -0.611, "energy_above_hull_meV_per_atom": 104, "cohesive_energy_eV_per_atom": 3.93, "band_gap_eV": 0.0, "states_at_fermi_level_per_eV_per_atom": 0.59, "unenhanced_sommerfeld_coefficient_mJ_per_K2_per_mol_of_atoms": 1.39, "density_g_per_cm3": 7.49, "volume_Å3_per_atom": 19.27, "magnetic_order": "none", "dimensions_of_bonding": 3, "is_polar": false, "nearest_neighbours_Å": {"Pd–Ga": 2.53, "Ni–Pd": 2.55, "Sr–Pd": 3.24}, "neighbours": {"Sr": "8 Pd (4 at 3.24 and 4 at 3.45 Å), 2 Ni at 3.32 Å and 6 Ga (2 at 3.32 and 4 at 3.33 Å)", "Ni": "4 Pd at 2.55 Å, 4 Ga at 3.03 Å and 4 Sr at 3.32 Å [distorted cuboctahedron]", "Pd1 and Pd2": "4 Ga at 2.53 Å, 4 Pd at 3.03 Å and 4 Sr at 3.45 Å [distorted cuboctahedron]", "Pd3": "3 Ga (1 at 2.53 and 2 at 2.55 Å), 2 Ni at 2.55 Å and 4 Sr at 3.24 Å", "Ga1": "4 Pd at 2.55 Å, 4 Ni at 3.03 Å and 4 Sr at 3.32 Å [distorted cuboctahedron]", "Ga2": "5 Pd at 2.53 Å and 4 Sr at 3.33 Å"}, "lowest_mixture_of_other_formulas": [{"formula": "SrPd3Ga2", "space_group": "P6/mmm", "share_of_atoms": 0.6, "formation_energy_eV_per_atom": -0.812, "structure_is_from": "OQMD"}, {"formula": "Sr3Pd3Ga2", "space_group": "Pnma", "share_of_atoms": 0.267, "formation_energy_eV_per_atom": -0.717, "structure_is_from": "Alexandria"}, {"formula": "Ni3Ga", "space_group": "Pm-3m", "share_of_atoms": 0.133, "formation_energy_eV_per_atom": -0.278, "structure_is_from": "the Materials Project"}], "energy_above_that_mixture_meV_per_atom": 104}, "structure": {"cell": {"a": 4.287, "c": 10.482}, "sites": [["Sr", "2g", 0, 0.5, 0.2416], ["Ni", "1a", 0, 0, 0], ["Pd", "1c", 0.5, 0.5, 0.5], ["Pd", "1d", 0, 0, 0.5], ["Pd", "2g", 0, 0.5, 0.8687], ["Ga", "1b", 0.5, 0.5, 0], ["Ga", "2g", 0, 0.5, 0.6276]], "relaxed_in": "r²SCAN", "before_relaxation": {"source": "a calculated one from the Alexandria database", "space_group": "P-4m2", "cell": {"a": 4.324, "c": 10.621}, "sites": [["Sr", "2g", 0, 0.5, 0.2418], ["Ni", "1a", 0, 0, 0], ["Pd", "1c", 0.5, 0.5, 0.5], ["Pd", "1d", 0, 0, 0.5], ["Pd", "2g", 0, 0.5, 0.8671], ["Ga", "1b", 0.5, 0.5, 0], ["Ga", "2g", 0, 0.5, 0.628]]}}, "notes_on_the_results": {"notes": ["The formation energy is relative to fcc Sr (ferromagnetic in r²SCAN, unlike the real metal; the moments lower that metal by about 8 meV per Sr atom), ferromagnetic fcc Ni, fcc Pd (ferromagnetic in r²SCAN, unlike the real metal; the moments lower that metal by about 10 meV per Pd atom) and α-Ga.", "No lower state came from starting with parallel or opposed spins. The first, coarse run had moments, which died in the relaxation."]}, "run_times": {"relaxation_and_ground_state": ["The learned potential PET-OMat, first guess at the structure, which DFT may not use (10 atoms): 9 s on 4 vCPUs (AMD EPYC).", "r²SCAN single point, 9 runs (10 atoms): from 22 s (192 k-points, light settings) to 1.8 min (192 k-points, spin-polarised, light settings) on 4 vCPUs (Intel Xeon), summing to 7.4 min.", "r²SCAN single point, 3 runs (20 atoms, spin-polarised, light settings): from 25 s (100 k-points) to 45 s (128 k-points) on 16 vCPUs, summing to 1.7 min.", "r²SCAN relaxation, 2 runs (10 atoms, 196 k-points, spin-polarised, 5 steps): 32 to 36 s each on 16 vCPUs.", "r²SCAN single point with band energies (10 atoms, 256 k-points, bands at 115 k-points): 21 s on 16 vCPUs (Intel Xeon).", "Together these used 81 vCPU-minutes."]}}